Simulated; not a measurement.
{"property": "XPS core-level shifts at a defect", "host": "bixbyite Sc₂O₃", "formula": "Sc2O3", "space_group": "Ia-3", "defect": "Al on a site of Sc next to F on a site of O", "symbol": "Al_Sc–F_O(+1)", "charge": 1, "series": ["Core-level shifts of Al in bixbyite Sc₂O₃", "Core-level shifts of F in bixbyite Sc₂O₃", "Core-level shifts of the host's atoms around a guest on a site of Sc next to F on a site of O in bixbyite Sc₂O₃"], "method": "Every value is calculated by DFT, and not measured, in the plane-wave PAW program VASP 6.6.1. The cell has 160 sites, on a lattice from r²SCAN in our DFT code, with one mean-value k-point, a cutoff of 410 eV and the PAW files Al_GW, F, O and Sc_sv. The start is the lowest state of this charge in an earlier search of many sites, shapes and spins, in r²SCAN and HSE06. Its relaxation is in the meta-GGA r²SCAN, as a closed shell. That state's bonds, charges and core levels are used to choose at most three atoms, within 5.5 Å of the defect. On that structure, r²SCAN, the screened hybrid HSE06 and the GGA PBEsol give each one's binding energy as the difference of two total energies (ΔSCF), without and with a whole core hole. Its electron leaves the cell, the valence electrons relax, and the atoms and the other core electrons are held. The hole has no spin, and there is no spin–orbit coupling. Such an energy holds a constant of the PAW file, so only its shift is given, from a reference in the same supercell. Our own code aligns each cell with the perfect one by its far atoms' core levels, and takes out the potential of a charged defect's images, as Kumagai and Oba's point charges (Phys. Rev. B 89, 195205) in the crystal's calculated static permittivity. Bader charges are from critic2, with the smooth valence density summed in the whole density's basins, so they can differ from all-electron ones. The warm-ups start from neutral atoms' density, which in a charged cell draws a harmless warning from VASP's mixer (BRMIX).", "definitions": "A positive shift is to a higher binding energy. It's that between two peaks of one sample, with one Fermi level, in the limit of few defects. A defect that moves the Fermi level also moves all the peaks together, which isn't counted. A charged defect's own potential is counted, with no screening by free carriers or by a nearby defect of the other sign. The initial-state part is from the Kohn–Sham core level in the ground state, and the screening part is the rest, which is negative where the electrons screen the hole better than at the reference. The final state is the one that an SCF with a closed shell reached, and there are no satellites, widths or intensities. Few atoms lie beside a dilute defect, so a shift doesn't show that its peak could be seen. A small v is a vacancy.", "lab_check": "This method missed its lab check, whose mark was a mean miss of 25%. On 36 shifts of a host's atom with one or two known bonds changed, r²SCAN's mean miss was 0.63 eV, or 56% of the measured shifts' mean size (59% in HSE06 and 52% in PBEsol). Of the 34 that were measured at 0.3 eV or more, it gave 33 the right sign and 1 almost no shift, but it gave the smaller shift of Si–H in silicon the wrong sign. All are lines of O, C, Si, Ge or As, so no metal's line was checked, and none was measured at a lone defect in a bulk crystal. They are of the same bond at a surface, at an interface or in a film, where its strain, screening and charge differ. Our shift was too large in 13 of the 14 where our defect was charged (mostly O–H), and too small in 15 of the 22 where it was neutral. On 6 shifts between two forms of a guest, mostly in heavily doped or implanted samples, r²SCAN's mean miss was 2.55 eV (89%), with every sign right. Most of that miss is from two shifts in SiO₂ between forms of opposite charge, which it made about 2.5 times too large.", "known_error": "In our tests in r²SCAN, a cell about twice as large moved 35 shifts at 16 charged defects by a mean 0.02 eV (1.5% of their mean size) and at most 0.08, and 12 shifts at 6 neutral ones by a mean 0.04 eV (6%) and at most 0.15, at a deep defect in silicon. A cutoff of 600 eV with harder PAW files for the light elements moved 20 shifts by a mean 0.01 eV (0.7%). Like atoms' core levels in the perfect cells differ by up to 0.04 eV, and mostly by under 0.01, so a shift of under 0.1 eV means little. Searching 61 defects again, with three times the random moves, found a lower state at 7 of their 183 stable charges (4%).", "notes": ["In our tests on a few gas molecules, the frozen core of this PAW file for Al put two Al 2p shifts a mean 0.15 eV (12%) off all-electron ΔSCF's in PySCF."], "lines": [{"line": "Al 2p", "atom": "Al1", "which": "the defect's own Al", "neighbours_in_r²SCAN": "5 O at 1.85 to 1.94 Å and 1 F at 2.29 Å", "Bader_charge_in_r²SCAN_e": 2.51, "against": "the line of Al_Sc(0) in the same crystal", "shift_eV": {"r²SCAN": 0.4, "HSE06": 0.44, "PBEsol": 0.39}, "agreement_between_methods": "The three methods agree on the sign. They span 0.05 eV, or 12% of their mean size.", "parts_in_r²SCAN_eV": {"initial_state": 0.35, "screening": 0.05}, "alignment_and_images_included_in_r²SCAN_eV": 0.2, "reference_sites_in_r²SCAN": [{"neighbours": "6 O at 1.97 Å", "Bader_charge_e": 2.52}]}, {"line": "F 1s", "atom": "F2", "which": "the defect's own F", "neighbours_in_r²SCAN": "3 Sc at 2.16 to 2.27 Å, 1 Al at 2.29 Å and 5 O at 2.60 to 2.75 Å", "Bader_charge_in_r²SCAN_e": -0.85, "against": "the line of F_O(+1) in the same crystal", "shift_eV": {"r²SCAN": -0.31, "HSE06": -0.36, "PBEsol": -0.27}, "agreement_between_methods": "The three methods agree on the sign. They span 0.09 eV, or 29% of their mean size.", "parts_in_r²SCAN_eV": {"initial_state": -0.26, "screening": -0.05}, "alignment_and_images_included_in_r²SCAN_eV": -0.02, "reference_sites_in_r²SCAN": [{"neighbours": "4 Sc at 2.18 to 2.31 Å and 5 O at 2.69 to 2.75 Å", "Bader_charge_e": -0.84}]}, {"line": "Sc 2p", "atom": "Sc10", "which": "the Sc whose bonds the defect changes most, or one of several such, which is on or near a site of its own, 2.3 Å from the nearest part of the defect", "neighbours_in_r²SCAN": "5 O at 2.03 to 2.16 Å and 1 F at 2.27 Å", "Bader_charge_in_r²SCAN_e": 2.08, "against": "the line of Sc on the same kind of site in the perfect crystal", "shift_eV": {"r²SCAN": 0.46, "HSE06": 0.5, "PBEsol": 0.43}, "shift_from_the_mean_line_of_all_its_sites_eV": {"r²SCAN": 0.43, "HSE06": 0.47, "PBEsol": 0.4}, "agreement_between_methods": "The three methods agree on the sign. They span 0.07 eV, or 15% of their mean size.", "parts_in_r²SCAN_eV": {"initial_state": 0.46, "screening": 0.0}, "alignment_and_images_included_in_r²SCAN_eV": 0.18, "reference_sites_in_r²SCAN": [{"share": 0.25, "neighbours": "6 O at 2.12 Å", "Bader_charge_e": 2.08, "shift_from_the_mean_eV": 0.07}, {"is_this_atom's": true, "share": 0.75, "neighbours": "6 O at 2.08 to 2.16 Å", "Bader_charge_e": 2.07, "shift_from_the_mean_eV": -0.02}]}], "structure_in_r²SCAN": {"shape": "One Al lies on a 6-fold site of Sc, with 5 O at 1.85 to 1.94 Å and 1 F at 2.29 Å. One F lies on a 4-fold site of O, with 3 Sc at 2.16 to 2.27 Å, 1 Al at 2.29 Å and 5 O at 2.60 to 2.75 Å. Those two atoms are 2.29 Å apart. The site of Sc that holds Al is of kind 1 of 2, which has 6 O at 2.12 Å in the perfect crystal.", "largest_force_eV_per_Å": 0.03, "triplet_above_the_closed_shell_at_this_structure_and_k_point_eV": 4.64, "nearest_and_most_shifted_atoms": {"columns": "atom, x, y and z (Å from the defect's middle), Bader charge (e), and initial-state shift (eV; Al 2p, F 1s, O 1s and Sc 2p) from its own site in the perfect crystal, or for one of the defect's own atoms from its reference", "rows": ["Al1 -0.461 0.774 0.705 +2.51 +0.35", "F2 0.461 -0.773 -0.704 -0.85 -0.26", "O3 -1.255 1.985 1.851 -1.48 +0.21", "O4 0.831 -0.158 1.795 -1.47 +0.20", "O5 0.871 1.802 -0.247 -1.47 +0.21", "O6 -1.636 1.440 -0.679 -1.47 +0.13", "O7 -1.686 -0.558 1.395 -1.47 +0.13", "Sc8 -0.460 -1.876 -2.314 +2.07 +0.35", "Sc9 2.113 -1.455 0.624 +2.08 +0.41", "Sc10 1.714 0.693 -1.895 +2.08 +0.46", "O11 0.993 -0.652 -3.329 -1.38 +0.30", "O12 -1.315 -2.864 -0.737 -1.38 +0.30", "O13 3.166 -0.305 -0.804 -1.39 +0.32", "Sc14 -2.492 0.632 3.027 +2.07 +0.24", "Sc15 -2.859 2.719 0.594 +2.07 +0.20", "O16 1.001 -2.943 1.510 -1.38 +0.29", "O17 3.555 -0.759 1.875 -1.37 +0.36", "O18 -1.801 -2.995 -3.425 -1.37 +0.31", "O19 3.215 1.580 -2.931 -1.37 +0.30"]}, "references": {"Al_Sc(0)": "One Al lies on a 6-fold site of Sc, with 6 O at 1.97 Å. The site of Sc that holds Al is of kind 1 of 2, which has 6 O at 2.12 Å in the perfect crystal.", "F_O(+1)": "One F lies on a 4-fold site of O, with 4 Sc at 2.18 to 2.31 Å and 5 O at 2.69 to 2.75 Å."}, "primitive_cell_Å": ["4.9169 4.9169 4.9169", "4.9169 -4.9169 -4.9169", "-4.9169 4.9169 -4.9169"], "supercell_matrix": [[1, 2, 1], [-2, -1, -1], [-1, 0, 1]], "nearest_image_Å": 13.9}, "run_times": ["r²SCAN relaxation in VASP, with core levels and a triplet's single point, 3 runs (160 atoms): 793 to 1,519 s each on 16 vCPUs (AMD EPYC, Intel Xeon).", "r²SCAN relaxation of the perfect cell in VASP, with core levels (160 atoms): 527 s on 16 vCPUs (AMD EPYC).", "r²SCAN single point in VASP, and its Bader charges in critic2, 4 runs (160 atoms): 238 to 427 s each on 16 vCPUs (AMD EPYC, Intel Xeon).", "r²SCAN single points without a core hole and with each, in VASP, from a semilocal warm-up, 5 runs (160 atoms): 602 to 1,740 s each on 16 vCPUs (AMD EPYC).", "HSE06 single point without a core hole, in VASP, from a semilocal warm-up, 4 runs (160 atoms): 1,586 to 2,168 s each on 16 vCPUs (AMD EPYC, Intel Xeon).", "HSE06 single point with a core hole, in VASP, from a semilocal warm-up, 8 runs (160 atoms): 1,441 to 2,953 s each on 16 vCPUs (AMD EPYC, Intel Xeon).", "PBEsol single points without a core hole and with each, in VASP, from a semilocal warm-up, 5 runs (160 atoms): 275 to 1,525 s each on 16 vCPUs (AMD EPYC, Intel Xeon).", "PBEsol single point without a core hole, in VASP, from a semilocal warm-up (160 atoms): 157 s on 16 vCPUs (AMD EPYC)."]}